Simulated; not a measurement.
{"formula": "BaFe12O19", "space_group": "P6_3/mmc", "property": "the electronic and static permittivities, Born charges and optical vibrations at Γ", "method": {"name": "the dielectric response, starting from the crystal as relaxed in r²SCAN0", "program": "our DFT code", "run_in": "r²SCAN, with HSE06's ε∞", "as_run": ["A magnet's response isn't set up here in r²SCAN0, so the crystal was relaxed again in r²SCAN. Its cell is then 0.4% larger, and its gap on the k-mesh is 0.88 eV."], "in_general": "Perturbation theory gives the electronic permittivity and, except in most magnets, the Born charges. Where it can't take the ground state's functional, another stands in. Harmonic vibrations give the ions' part. Against measurements, r²SCAN's electronic permittivity was typically 5% off (HSE06's 2%), at worst 31% high or 66% low, and the top frequency 3%. Across 120 crystals, r²SCAN's static permittivity was typically 4% off below 20, and 21% above. Our DFT code gives the electrons' response and force constants. A repeat uses VASP. Our own scripts take slopes where runs give only forces or Berry phases, impose symmetry and sum rules, find the modes, and apply Gonze and Lee's formulas.", "caveats": ["Our DFT code calculated the vibrations at Γ and the Born charges in r²SCAN, from the forces and the Berry phases with atoms moved, for the relaxed crystal, in its magnetic order. Perturbation theory here doesn't take that functional with spin, so the electronic permittivity is HSE06's, on the same structure. In our tests HSE06's electronic permittivity was 5% below the measured one in MnO, and 7 to 25% below PBEsol+U's in four oxides."]}, "notes": ["A magnet's response isn't set up here in r²SCAN0, so the crystal was relaxed again in r²SCAN. Its cell is then 0.4% larger, and its gap on the k-mesh is 0.88 eV.", "Our DFT code calculated the vibrations at Γ and the Born charges in r²SCAN, from the forces and the Berry phases with atoms moved, for the relaxed crystal, in its magnetic order. Perturbation theory here doesn't take that functional with spin, so the electronic permittivity is HSE06's, on the same structure. In our tests HSE06's electronic permittivity was 5% below the measured one in MnO, and 7 to 25% below PBEsol+U's in four oxides."], "caution": "Some of these results are doubtful; see the notes after them.", "values": {"electronic_permittivity": "5.59 (in HSE06, on the structure from r²SCAN)", "static_permittivity": null, "refractive_index": "2.364 (in HSE06, on the structure from r²SCAN)", "birefringence": "0.132 (in HSE06, on the structure from r²SCAN)", "lowest_optical_vibration_at_Γ_in_cm⁻¹": "-35 (in r²SCAN)", "highest_vibration_at_Γ_without_the_longitudinal_shift_in_cm⁻¹": "688 (in r²SCAN)", "highest_vibration_at_Γ_with_the_longitudinal_shift_in_cm⁻¹": 723}, "structure": {"cell": {"a": 5.872, "c": 23.026}, "sites": [["Ba", "2c", "1/3", "2/3", 0.25], ["Fe", "2a", 0, 0, 0], ["Fe", "2b", 0, 0, 0.25], ["Fe", "4f", "1/3", "2/3", 0.5276], ["Fe", "4f", "1/3", "2/3", 0.6905], ["Fe", "12k", 0.1686, 0.3372, 0.1084], ["O", "4e", 0, 0, 0.151], ["O", "4f", "1/3", "2/3", 0.0546], ["O", "6h", 0.8181, 0.6362, 0.25], ["O", "12k", 0.1564, 0.3128, 0.552], ["O", "12k", 0.4978, -0.0044, 0.149]], "relaxed_in": "r²SCAN0", "starting_structure": "a measured one from the Crystallography Open Database"}, "notes_on_the_results": {"notes": ["Electronic permittivity ε∞, with the ions held: 5.79 in the plane of a and b and 5.18 along c, with a mean of 5.59. Well below the gap and above the vibrations, the mean gives a refractive index of 2.364, and the birefringence is 0.132, with the lower index for a field along c.", "Born charges in e, as means over directions, with their range over an element's sites: Ba +2.85, Fe +3.20 to +4.82, O −2.90 to −2.29.", "The static permittivity is too unsure to count as a result. A polar vibration, at 35i cm⁻¹, is too near zero to tell whether the crystal would distort, since for such a vibration a real frequency under 58 cm⁻¹ can't be told from an imaginary one. From the electrons and the real vibrations alone, the static permittivity would be 21.4 in the plane of a and b and 20.1 along c, with a mean of 21.0.", "Optical vibrations at Γ, without the longitudinal shift, run from 35i to 688 cm⁻¹, and number 189. The lowest one's kinetic energy is 91% Fe, and the highest one's 99% O. With the field that a long polar wave brings, the highest frequency in any direction is 723 cm⁻¹, and that vibration's kinetic energy is 77% O and 23% Fe.", "By site, the lowest vibration's kinetic energy is 89% Fe2.", "For comparison, the crystal was relaxed again and calculated wholly in PBEsol, with a U of 3.5 eV on Fe. Its volume there is 0.6% larger. That gives a mean electronic permittivity of 7.77 and a static one of 39.3, with the lowest vibration at 30 cm⁻¹."], "on_the_method": {"caveats": ["The static permittivity is too unsure to count as a result. A polar vibration, at 35i cm⁻¹, is too near zero to tell whether the crystal would distort, since for such a vibration a real frequency under 58 cm⁻¹ can't be told from an imaginary one."]}}, "run_times": {"this_calculation": ["Our DFT code, r²SCAN single point, 3 runs (64 atoms, spin-polarised): from 12 s (16 k-points) to 79 s (98 k-points) on 16 vCPUs (AMD EPYC), summing to 2.5 min.", "Our DFT code, r²SCAN relaxation (64 atoms, 50 k-points, spin-polarised, 5 steps): 77 s on 16 vCPUs (Intel Xeon).", "Our DFT code, r²SCAN single point with band energies, 3 runs (64 atoms, 98 k-points, spin-polarised): from 68 s (bands at 14 k-points) to 1.8 min (bands at 46 k-points) on 16 vCPUs, summing to 4.3 min.", "Our DFT code, r²SCAN finite-difference Γ-point phonons with their ground state (64 atoms, 54 k-points, spin-polarised): 89 min on 16 vCPUs (AMD EPYC).", "Our DFT code, r²SCAN single point with Berry-phase polarisation, 29 runs (64 atoms, 98 k-points, spin-polarised): 4.5 to 36 min each on 32 vCPUs, summing to 8.1 h.", "Our DFT code, HSE06 single point (64 atoms, 16 k-points, spin-polarised): 2.4 min on 16 vCPUs (AMD EPYC).", "Our DFT code, HSE06 DFPT permittivity and Born charges with their ground state (64 atoms, 16 k-points, spin-polarised): 9.9 h on 32 vCPUs (AMD EPYC).", "Our DFT code, PBEsol+U single point (64 atoms, 16 k-points, spin-polarised): 35 s on 4 vCPUs (AMD EPYC).", "Our DFT code, PBEsol+U single point (64 atoms, 98 k-points, spin-polarised): 54 s on 16 vCPUs (AMD EPYC).", "Our DFT code, PBEsol+U relaxation (64 atoms, 16 k-points, spin-polarised, 5 steps): 37 s on 16 vCPUs (Intel Xeon).", "Our DFT code, PBEsol+U single point with band energies, 3 runs (64 atoms, 98 k-points, spin-polarised): from 1.8 min (bands at 28 k-points) to 5.7 min (bands at 14 k-points) on 16 vCPUs, summing to 9.6 min.", "Our DFT code, PBEsol+U DFPT Γ-point phonons, permittivity and Born charges with their ground state (64 atoms, 50 k-points, 72-point k-mesh for the field's response in a reduced basis, spin-polarised): 2.0 h on 32 vCPUs (AMD EPYC).", "Together these used 669 vCPU-hours."]}}